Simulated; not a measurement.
{"formula": "GdCdTiSbO7", "space_group": "Imma", "property": "electric field gradients and quadrupole couplings", "method": {"name": "r²SCAN", "program": "dft", "known_error": "In our tests on 74 crystals, none a known magnet or with a U, 83 quadrupole couplings lay typically 10% from the measured ones, but small ones can be far off, and in four salts with nearly degenerate d orbitals Fe's Mössbauer splittings were mostly 1.6 to 3 times too large."}, "notes": ["The gradients are for atoms at rest. Vzz is the tensor's principal value of largest size. A coupling is the size of eQVzz/h, for the isotope's tabulated quadrupole moment Q (Stone, IAEA, INDC(NDS)-0833, 2021). A site's number counts its element's sites in the structure's order.", "Spin–orbit coupling is left out, which can move the gradients at and beside Gd and Sb. In our tests it moved some heavy elements' by next to nothing, and Bi's in Bi₂Se₃ by over half.", "The gradient at Gd is less sure than the known error says: in our tests on three metals, Gd's was 0.4 to 1.6 times the measured one.", "The gradients are those of the magnetic state, whose order, uneven filling of the orbitals or slight distortion can give a site a gradient or an asymmetry that the structure's symmetry forbids. Where it makes a site's atoms differ, the largest is given. An NQR line leaves out the hyperfine field of that order, which would split it.", "The remaining notes are on the crystal's structure and ground state.", "In a wide-gap oxide of Ti, V, Nb, Ta, Mo or W, the gap in r²SCAN is typically 0 to 15% below the measured edge of absorption, by our tests.", "r²SCAN can choose the wrong magnetic order, or give one to a crystal that really has none."], "caution": "Some of these results are doubtful; see the notes after them.", "values": {"sites": {"Gd": {"Vzz_1e21_V_per_m2": -25.1, "asymmetry": 0.4, "isotope": "155Gd", "quadrupole_coupling_size_MHz": 771, "highest_NQR_line_MHz": 395}, "Cd": {"Vzz_1e21_V_per_m2": -16.5, "asymmetry": 0.34}, "Ti": {"Vzz_1e21_V_per_m2": -2.67, "asymmetry": 0.92, "isotope": "49Ti", "quadrupole_coupling_size_MHz": 15.9, "highest_NQR_line_MHz": 3.1}, "Sb": {"Vzz_1e21_V_per_m2": 7.5, "asymmetry": 0.56, "Vzz_axis": "towards a neighbouring O", "isotope": "121Sb", "quadrupole_coupling_size_MHz": 98.5, "highest_NQR_line_MHz": 28.0}, "O1": {"Vzz_1e21_V_per_m2": -4.79, "asymmetry": 0.92, "isotope": "17O", "quadrupole_coupling_size_MHz": 2.97, "highest_NQR_line_MHz": 0.795}, "O2": {"Vzz_1e21_V_per_m2": 8.56, "asymmetry": 0.69, "isotope": "17O", "quadrupole_coupling_size_MHz": 5.3, "highest_NQR_line_MHz": 1.48}, "O3": {"Vzz_1e21_V_per_m2": 0.81, "asymmetry": 0.06, "isotope": "17O", "quadrupole_coupling_size_MHz": 0.501, "highest_NQR_line_MHz": 0.15}, "O4": {"Vzz_1e21_V_per_m2": 7.19, "asymmetry": 0.31, "isotope": "17O", "quadrupole_coupling_size_MHz": 4.45, "highest_NQR_line_MHz": 1.31}}}, "structure": {"cell": {"a": 7.156, "b": 7.381, "c": 10.197}, "sites": [["Gd", "4a", 0, 0, 0], ["Cd", "4c", 0.25, 0.25, 0.25], ["Ti", "4d", 0.25, 0.25, 0.75], ["Sb", "4b", 0, 0, 0.5], ["O", "4e", 0, 0.25, 0.1266], ["O", "4e", 0, 0.25, 0.4222], ["O", "4e", 0, 0.25, 0.8234], ["O", "16j", 0.203, 0.0567, 0.6223]], "relaxed_in": "r²SCAN", "starting_structure": "a calculated one from the Materials Project"}, "ground_state": {"method": "r²SCAN", "program": "dft", "energy_above_hull_meV_per_atom": 0, "magnetic_order": "antiferromagnetic"}, "notes_on_the_results": {"notes": ["By Löwdin's projections, Sb's p orbital along the axis of Vzz holds 0.60 electrons, and the two across it 0.59 each on average. These counts move charge from anions to cations, so they compare only between sites with like neighbours, and to about 0.03 electron. In our tests an imbalance of under 0.2 electron followed the gradient poorly.", "Where the asymmetry is near 1, Vzz's sign and axis say little."]}, "run_times": {"this_property": ["r²SCAN single point with electric field gradients (22 atoms, 144 k-points, spin-polarised): 68 s on 16 vCPUs (Intel Xeon).", "r²SCAN single point (22 atoms, 144 k-points, spin-polarised): 1.8 min on 16 vCPUs (Intel Xeon).", "Together these used 47 vCPU-minutes."]}}